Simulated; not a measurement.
{"series": "Ions by the loss of Me from MMe2(O2CH), in the gas", "what_changes": "the central atom, M", "about": "These values are gathered from the members' own records, and the series may have further members that aren't given here. A pair of members is compared in the methods that have both. The methods disagree on it if two put it in opposite orders, each by more than any stated margin, and it's otherwise too close to tell if one is within that margin. Signs are counted likewise. A percentage is null where the mean size is within the margin. Agreement between methods doesn't show that they're right.", "quantities": [{"quantity": "the threshold at 0 K of dissociative attachment, with the electron on what is lost, in eV", "methods_and_checks": ["A threshold is the least energy that an electron has to bring for the parts at rest, with no barrier or resonance calculated, and a negative one means that the step gives out energy. Single points in PySCF, in a triple-zeta basis with diffuse functions (quadruple zeta for CCSD(T)), on ωB97X-D3(BJ) structures, with a shared spin–orbit shift and, unless the value is vertical, zero-point energy. A member may never have been made. Each ion has the lowest form that any start reached. Other isomers weren't searched for, and may lie lower. Thresholds of attachment aren't checked against measurements."], "members": [{"member": "e⁻ + BMe2(O2CH) → BMe(O2CH) + CH3⁻", "ωB97M-V": 3.41, "PBE0-D3(BJ)": 3.38, "r²SCAN-D4": 3.29, "B2GP-PLYP-D3(BJ)": 3.41, "CCSD(T)": 3.39}, {"member": "e⁻ + AlMe2(O2CH) → AlMe(O2CH) + CH3⁻", "ωB97M-V": 3.77, "PBE0-D3(BJ)": 3.63, "r²SCAN-D4": 3.55, "B2GP-PLYP-D3(BJ)": 3.68, "CCSD(T)": 3.65}, {"member": "e⁻ + GaMe2(O2CH) → GaMe(O2CH) + CH3⁻", "ωB97M-V": 3.29, "PBE0-D3(BJ)": 3.31, "r²SCAN-D4": 3.21, "B2GP-PLYP-D3(BJ)": 3.35, "CCSD(T)": 3.33}, {"member": "e⁻ + InMe2(O2CH) → InMe(O2CH) + CH3⁻", "ωB97M-V": 2.76, "PBE0-D3(BJ)": 2.75, "r²SCAN-D4": 2.62, "B2GP-PLYP-D3(BJ)": 2.77, "CCSD(T)": 2.75}], "agreement": {"margin": 0.05, "all methods": {"on_each_member's_sign": {"agree": 4, "disagree": 0}, "on_each_pair's_order": {"agree": 6, "disagree": 0}}, "PBE0-D3(BJ) against ωB97M-V": {"on_each_member's_sign": {"agree": 4, "disagree": 0}, "on_each_pair's_order": {"agree": 6, "disagree": 0}, "mean_difference": -0.04, "mean_absolute_difference_as_percent_of_the_mean_size": 1.5, "mean_absolute_difference_in_changes_between_members_as_percent_of_their_mean_size": 15.9}, "r²SCAN-D4 against ωB97M-V": {"on_each_member's_sign": {"agree": 4, "disagree": 0}, "on_each_pair's_order": {"agree": 6, "disagree": 0}, "mean_difference": -0.14, "mean_absolute_difference_as_percent_of_the_mean_size": 4.2, "mean_absolute_difference_in_changes_between_members_as_percent_of_their_mean_size": 14.0}, "B2GP-PLYP-D3(BJ) against ωB97M-V": {"on_each_member's_sign": {"agree": 4, "disagree": 0}, "on_each_pair's_order": {"agree": 6, "disagree": 0}, "mean_difference": -0.005, "mean_absolute_difference_as_percent_of_the_mean_size": 1.2, "mean_absolute_difference_in_changes_between_members_as_percent_of_their_mean_size": 14.6}, "CCSD(T) against ωB97M-V": {"on_each_member's_sign": {"agree": 4, "disagree": 0}, "on_each_pair's_order": {"agree": 6, "disagree": 0}, "mean_difference": -0.0275, "mean_absolute_difference_as_percent_of_the_mean_size": 1.4, "mean_absolute_difference_in_changes_between_members_as_percent_of_their_mean_size": 15.6}}}, {"quantity": "the threshold at 0 K of dissociative ionisation, in eV", "methods_and_checks": ["A threshold is the least energy that an electron has to bring for the parts at rest, with no barrier or resonance calculated, and a negative one means that the step gives out energy. Single points in PySCF, in a triple-zeta basis with diffuse functions (quadruple zeta for CCSD(T)), on ωB97X-D3(BJ) structures, with a shared spin–orbit shift and, unless the value is vertical, zero-point energy. A member may never have been made. Each ion has the lowest form that any start reached. Other isomers weren't searched for, and may lie lower. The check that follows covers only the members that are marked as within it. On 16 measured thresholds of dissociative ionisation (of halomethanes, three hydrides and three carbonyls), ωB97M-V is off by a mean of 0.25 eV (2.1%), which passes the limit of 3% that was set beforehand, as do its trends."], "members": [{"member": "e⁻ + BMe2(O2CH) → BMe(O2CH)⁺ + CH3 + 2 e⁻", "ωB97M-V": 10.52, "PBE0-D3(BJ)": 10.53, "r²SCAN-D4": 10.43, "B2GP-PLYP-D3(BJ)": 10.5, "CCSD(T)": 10.6}, {"member": "e⁻ + AlMe2(O2CH) → AlMe(O2CH)⁺ + CH3 + 2 e⁻", "ωB97M-V": 9.97, "PBE0-D3(BJ)": 9.94, "r²SCAN-D4": 9.87, "B2GP-PLYP-D3(BJ)": 9.91, "CCSD(T)": 10.02}, {"member": "e⁻ + GaMe2(O2CH) → GaMe(O2CH)⁺ + CH3 + 2 e⁻", "ωB97M-V": 10.0, "PBE0-D3(BJ)": 9.93, "r²SCAN-D4": 9.88, "B2GP-PLYP-D3(BJ)": 9.95, "CCSD(T)": 10.06}, {"member": "e⁻ + InMe2(O2CH) → InMe(O2CH)⁺ + CH3 + 2 e⁻", "ωB97M-V": 9.55, "PBE0-D3(BJ)": 9.44, "r²SCAN-D4": 9.35, "B2GP-PLYP-D3(BJ)": 9.47, "CCSD(T)": 9.56}], "agreement": {"margin": 0.05, "all methods": {"on_each_member's_sign": {"agree": 4, "disagree": 0}, "on_each_pair's_order": {"agree": 5, "disagree": 0, "too_close_to_tell": 1}}, "PBE0-D3(BJ) against ωB97M-V": {"on_each_member's_sign": {"agree": 4, "disagree": 0}, "on_each_pair's_order": {"agree": 5, "disagree": 0, "too_close_to_tell": 1}, "mean_difference": -0.05, "mean_absolute_difference_as_percent_of_the_mean_size": 0.5, "mean_absolute_difference_in_changes_between_members_as_percent_of_their_mean_size": 13.6}, "r²SCAN-D4 against ωB97M-V": {"on_each_member's_sign": {"agree": 4, "disagree": 0}, "on_each_pair's_order": {"agree": 5, "disagree": 0, "too_close_to_tell": 1}, "mean_difference": -0.128, "mean_absolute_difference_as_percent_of_the_mean_size": 1.3, "mean_absolute_difference_in_changes_between_members_as_percent_of_their_mean_size": 11.9}, "B2GP-PLYP-D3(BJ) against ωB97M-V": {"on_each_member's_sign": {"agree": 4, "disagree": 0}, "on_each_pair's_order": {"agree": 5, "disagree": 0, "too_close_to_tell": 1}, "mean_difference": -0.0525, "mean_absolute_difference_as_percent_of_the_mean_size": 0.5, "mean_absolute_difference_in_changes_between_members_as_percent_of_their_mean_size": 6.5}, "CCSD(T) against ωB97M-V": {"on_each_member's_sign": {"agree": 4, "disagree": 0}, "on_each_pair's_order": {"agree": 5, "disagree": 0, "too_close_to_tell": 1}, "mean_difference": 0.05, "mean_absolute_difference_as_percent_of_the_mean_size": 0.5, "mean_absolute_difference_in_changes_between_members_as_percent_of_their_mean_size": 7.5}}}, {"quantity": "the threshold at 0 K of dissociative attachment, with the electron on what remains, in eV", "methods_and_checks": ["A threshold is the least energy that an electron has to bring for the parts at rest, with no barrier or resonance calculated, and a negative one means that the step gives out energy. Single points in PySCF, in a triple-zeta basis with diffuse functions (quadruple zeta for CCSD(T)), on ωB97X-D3(BJ) structures, with a shared spin–orbit shift and, unless the value is vertical, zero-point energy. A member may never have been made. Each ion has the lowest form that any start reached. Other isomers weren't searched for, and may lie lower. Thresholds of attachment aren't checked against measurements."], "members": [{"member": "e⁻ + BMe2(O2CH) → BMe(O2CH)⁻ + CH3", "ωB97M-V": 2.77, "PBE0-D3(BJ)": 2.85, "r²SCAN-D4": 2.67, "B2GP-PLYP-D3(BJ)": 2.75, "CCSD(T)": 2.69}, {"member": "e⁻ + AlMe2(O2CH) → AlMe(O2CH)⁻ (rearranged) + CH3", "note": "AlMe(O2CH)⁻ has 1 stretched or broken Al–O bond (3.99 Å). So this value isn't comparable with an intact ion's.", "ωB97M-V": 2.61, "PBE0-D3(BJ)": 2.52, "r²SCAN-D4": 2.51, "B2GP-PLYP-D3(BJ)": 2.54, "CCSD(T)": 2.52}, {"member": "e⁻ + GaMe2(O2CH) → GaMe(O2CH)⁻ + CH3", "ωB97M-V": 1.68, "PBE0-D3(BJ)": 1.68, "r²SCAN-D4": 1.56, "B2GP-PLYP-D3(BJ)": 1.7, "CCSD(T)": 1.73}, {"member": "e⁻ + InMe2(O2CH) → InMe(O2CH)⁻ + CH3", "ωB97M-V": 0.92, "PBE0-D3(BJ)": 0.86, "r²SCAN-D4": 0.7, "B2GP-PLYP-D3(BJ)": 0.8, "CCSD(T)": 0.87}], "agreement": {"margin": 0.05, "all methods": {"on_each_member's_sign": {"agree": 4, "disagree": 0}, "on_each_pair's_order": {"agree": 6, "disagree": 0}}, "PBE0-D3(BJ) against ωB97M-V": {"on_each_member's_sign": {"agree": 4, "disagree": 0}, "on_each_pair's_order": {"agree": 6, "disagree": 0}, "mean_difference": -0.0175, "mean_absolute_difference_as_percent_of_the_mean_size": 2.9, "mean_absolute_difference_in_changes_between_members_as_percent_of_their_mean_size": 8.8}, "r²SCAN-D4 against ωB97M-V": {"on_each_member's_sign": {"agree": 4, "disagree": 0}, "on_each_pair's_order": {"agree": 6, "disagree": 0}, "mean_difference": -0.135, "mean_absolute_difference_as_percent_of_the_mean_size": 6.8, "mean_absolute_difference_in_changes_between_members_as_percent_of_their_mean_size": 5.9}, "B2GP-PLYP-D3(BJ) against ωB97M-V": {"on_each_member's_sign": {"agree": 4, "disagree": 0}, "on_each_pair's_order": {"agree": 6, "disagree": 0}, "mean_difference": -0.0475, "mean_absolute_difference_as_percent_of_the_mean_size": 2.9, "mean_absolute_difference_in_changes_between_members_as_percent_of_their_mean_size": 7.3}, "CCSD(T) against ωB97M-V": {"on_each_member's_sign": {"agree": 4, "disagree": 0}, "on_each_pair's_order": {"agree": 6, "disagree": 0}, "mean_difference": -0.0425, "mean_absolute_difference_as_percent_of_the_mean_size": 3.4, "mean_absolute_difference_in_changes_between_members_as_percent_of_their_mean_size": 6.9}}}]}